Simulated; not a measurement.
{"material": "Mo₂C on AlP(001)", "family": "semiconductors under one contact", "design": {"semiconductor": "AlP", "face": "(001)", "contact": "Mo2C"}, "name": "Mo₂C on AlP(001)", "semiconductor": "AlP", "semiconductor_face": "(001)", "contact": "Mo2C", "contact_structure": "ζ-Fe₂N type", "contact_space_group": "Pbcn", "spin": "none, so any magnetic order is left out", "terminating_element": null, "segregated_element": null, "method": "Periodic cells of alternating semiconductor and contact, each with two interfaces and its own orientation of the contact, which takes the strain. The learned potential PET-MAD chose each cell's endings and arrangement. Our DFT code then relaxed all but the semiconductor's middle in r²SCAN (PAW, 480 eV). A barrier joins r²SCAN's Fermi level to the bulk's HSE06 band edges through the electrostatic potential in that middle, with spin–orbit coupling in the valence edge. It and the interface energy are means of the cell's two interfaces. The interface energy is against the bulk semiconductor and the strained contact, whose strain energy is the learned potential's, at the chemical potentials given, which are in the middle of any range that is left free, and against the pure element for any added atoms. That with no reservoir has each cell at the potentials that favour it least, of those that the two crystals allow. A relaxation has settled once its forces are under 0.12 eV/Å and the next step promises under 0.03 eV, or once they are under 0.35 eV/Å and two steps have gained under 0.03 eV.", "check_against_measurements": {"summary": "The calculated electron barriers were compared with 84 published values, for cleanly laid metals and a few silicides on 16 semiconductors, and their difference between two semiconductors under one contact was 0.42 eV off (root mean square), or 0.38 eV without two partly finished cases. Diamond, SiC, GaN and ZnO were then set aside, as their barriers had been 0.6 to 1.2 eV off in separate checks of changing the contact, and on the other eleven it was 0.30 eV off, against 0.58 eV for predicting none, with barriers that were 0.16 eV too low on average, and nearly 0.4 eV on ZnS, ZnTe and CdTe. The difference between two contacts on one III–V crystal was worse than predicting none, and so was that between two nitrides or other such compounds on Si or Ge. On Ge, counting a later comparison, six of the seven contacts that were calculated under 0.35 eV measure 0.49 to 0.60. The ordered alloys, InAs, GaSb, AlSb, AlP, BP, BAs, BeTe, CdSe, the polar faces of CdS, compound contacts on any of these but Si and Ge, hole barriers, interface energies and the effect of changing the face are unchecked.", "properties": {"electron barrier": {"bar": "missed, with an error in a change of 0.42 eV, against a bar of 0.40 and 1.50 for predicting no change, once two partly finished cases are counted", "least_change_taken_as_resolved": "0.45 eV"}}, "failed": {"a barrier's change between two contacts on one III–V crystal": "an error in a change of 0.22 eV, against a bar of 0.40 and 0.17 for predicting no change", "a barrier's change between two nitrides or other such compounds on Si or Ge": "an error in a change of 0.36 eV, against a bar of 0.40 and 0.26 for predicting no change"}}, "notes": ["every interface is clean and at 0 K; the search lets the outer 3 to 4 Å of each crystal mix, which for a reactive metal can take up most or all of the contact, as that may be only 11 Å thick", "the search is short and can miss the lowest arrangement, and the barriers have no image lowering or band bending", "the k-mesh is shifted to leave out the zone's centre, so states at a band's very edge aren't sampled; a negative barrier means that the Fermi level lies in the band, and its size is rough", "VASP supplied the band edges' small steps from the k-mesh to the true extrema, and the spin–orbit shift"], "caution": "Some of these results are doubtful; see the notes after them.", "electron_barrier_eV": 0.78, "hole_barrier_eV": 1.47, "hse06_band_gap_eV": 2.26, "interface_energy_J_per_m2": 1.5, "interface_energy_with_no_reservoir_J_per_m2": 1.98, "values_are": "means over the cells", "cells_without_a_result": 0, "barrier_standard_error_eV": 0.18, "barrier_standard_error_is": "from the difference between a cell's two interfaces", "chemical_potentials_against_the_elements_eV": {"Al": -0.75, "P": -0.75, "Mo": -0.13, "C": -0.26}, "cells": [{"contact_face": "(110)", "contact_strains_percent": [0.8, -1.0], "area_angstrom2": 119.8, "formula": "C48Al64Mo98P72", "electron_barrier_eV": 0.7, "hole_barrier_eV": 1.56, "interface_energy_J_per_m2": 1.58, "rough_electron_barriers_at_the_semiconductors_upper_and_lower_faces_from_the_field_in_its_middle_eV": [0.87, 0.53], "k_mesh": [4, 2, 1], "largest_force_eV_per_angstrom": 0.053, "relaxation_settled": true, "thickest_mixed_layer_angstrom": 0.3, "contact_atoms": 146, "contact_atoms_over_3.6_angstrom_from_the_semiconductors": 87, "structure_from_the_learned_potential": {"lattice_angstrom": [[7.738, 0.0, 0.0], [0.0, 15.477, 0.0], [-0.28, 7.625, 38.261]], "species": ["Mo", "Mo", "Mo", "Mo", "Mo", "Mo", "Mo", "Mo", "Mo", "C", "C", "C", "C", "C", "C", "Mo", "Mo", "Mo", "Mo", "Mo", "Mo", "C", "C", "C", "C", "C", "C", "Mo", "Mo", "Mo", "Mo", "Mo", "Mo", "Mo", "Mo", "Mo", "P", "P", "P", "Mo", "P", "P", "P", "P", "P", "Al", "Al", "Al", "Al", "Al", "Al", "Al", "Al", "P", "P", "P", "P", "P", "P", "P", "P", "Al", "Al", "Al", "Al", "Al", "Al", "Al", "Al", "P", "P", "P", "P", "P", "P", "P", "P", "Al", "Al", "Al", "Al", "Al", "Al", "Al", "Al", "P", "P", "P", "P", "P", "P", "P", "P", "Al", "Al", "Al", "Al", "Al", "Al", "Al", "Al", "P", "P", "P", "P", "P", "P", "P", "P", "Al", "Al", "Al", "Al", "Al", "Al", "Al", "Al", "P", "P", "P", "P", "P", "P", "P", "P", "Al", "Al", "Al", "Al", "Al", "Al", "Al", "Al", "P", "P", "P", "P", "P", "P", "P", "P", "Al", "Al", "Al", "Al", "Al", "Al", "Al", "Al", "P", "P", "P", "P", "P", "P", "P", "P", "Al", "Al", "Al", "Al", "Al", "Al", "Al", "Al", "P", "P", "P", "P", "P", "P", "Mo", "P", "P", "Mo", "Mo", "Mo", "Mo", "Mo", "Mo", "Mo", "Mo", "C", "C", "C", "Mo", "C", "Mo", "C", "Mo", "C", "Mo", "Mo", "C", "Mo", "C", "C", "C", "C", "C", "Mo", "Mo", "Mo", "Mo", "Mo", "Mo", "Mo", "Mo", "Mo", "Mo", "Mo", "Mo", "Mo", "Mo", "Mo", "Mo", "Mo", "Mo", "Mo", "Mo", "Mo", "Mo", "C", "C", "C", "C", "C", "C", "C", "C", "C", "C", "C", "C", "Mo", "Mo", "Mo", "Mo", "Mo", "Mo", "Mo", "Mo", "Mo", "Mo", "Mo", "Mo", "Mo", "Mo", "Mo", "Mo", "Mo", "Mo", "Mo", "Mo", "Mo", "Mo", "Mo", "Mo", "C", "C", "C", "C", "C", "C", "C", "C", "C", "C", "C", "C", "Mo", "Mo", "Mo", "Mo", "Mo", "Mo", "Mo", "Mo", "Mo", "Mo", "Mo", "Mo"], "cartesian_positions_angstrom": [[5.998, 7.657, -14.393], [6.013, 12.816, -14.341], [6.039, 2.488, -14.353], [2.141, 4.262, -14.36], [2.157, 9.423, -14.358], [2.161, 14.593, -14.327], [1.031, 12.069, -13.448], [4.894, 15.321, -13.426], [0.967, 6.832, -13.469], [6.815, 11.123, -13.439], [2.904, 11.159, -13.415], [2.897, 6.005, -13.428], [2.95, 0.822, -13.405], [6.762, 5.937, -13.424], [6.774, 0.756, -13.38], [4.843, 10.23, -13.31], [4.816, 5.061, -13.312], [0.97, 1.699, -13.26], [7.536, 9.324, -12.628], [3.687, 2.59, -12.558], [7.559, 4.214, -12.535], [5.604, 8.544, -12.455], [1.765, 13.684, -12.428], [5.647, 13.696, -12.42], [1.796, 8.495, -12.444], [5.636, 3.422, -12.4], [1.769, 3.39, -12.408], [3.735, 7.661, -12.426], [3.738, 12.823, -12.345], [7.634, 14.576, -12.294], [6.463, 6.896, -11.653], [2.34, 5.171, -11.63], [6.49, 11.99, -11.628], [6.195, 1.697, -11.592], [2.642, 15.398, -11.595], [2.369, 10.24, -11.574], [4.531, 10.813, -10.841], [0.63, 1.078, -10.81], [4.367, 5.983, -10.691], [1.07, 7.693, -10.719], [3.961, 1.656, -10.347], [0.103, 10.062, -10.332], [0.14, 5.346, -10.302], [3.664, 13.765, -10.068], [7.564, 13.499, -10.056], [2.137, 9.784, -8.994], [2.215, 5.648, -8.996], [2.068, 1.76, -8.933], [5.898, 1.892, -8.927], [5.898, 9.899, -8.97], [5.979, 5.81, -8.907], [5.647, 13.682, -8.782], [1.788, 13.451, -8.763], [1.982, 7.707, -7.745], [5.855, 7.835, -7.65], [1.964, 3.77, -7.582], [5.802, 3.864, -7.582], [5.746, 11.687, -7.465], [1.904, 11.527, -7.427], [1.893, 15.431, -7.445], [5.784, 0.097, -7.422], [3.844, 11.607, -6.103], [3.835, 0.009, -6.111], [3.88, 3.846, -6.161], [3.923, 7.747, -6.216], [-0.053, 11.604, -6.117], [-0.018, 0.008, -6.1], [0.012, 3.862, -6.178], [0.043, 7.752, -6.216], [3.869, 13.542, -4.788], [3.869, 1.935, -4.788], [3.869, 5.804, -4.788], [3.869, 9.673, -4.788], [0.0, 13.542, -4.788], [0.0, 1.935, -4.788], [0.0, 5.804, -4.788], [0.0, 9.673, -4.788], [5.804, 9.673, -3.42], [5.804, 13.542, -3.42], [5.804, 1.935, -3.42], [5.804, 5.804, -3.42], [1.935, 9.673, -3.42], [1.935, 13.542, -3.42], [1.935, 1.935, -3.42], [1.935, 5.804, -3.42], [5.804, 11.608, -2.052], [5.804, 0.0, -2.052], [5.804, 3.869, -2.052], [5.804, 7.738, -2.052], [1.935, 11.608, -2.052], [1.935, 0.0, -2.052], [1.935, 3.869, -2.052], [1.935, 7.738, -2.052], [0.0, 7.738, -0.684], [0.0, 11.608, -0.684], [0.0, 0.0, -0.684], [0.0, 3.869, -0.684], [3.869, 7.738, -0.684], [3.869, 11.608, -0.684], [3.869, 0.0, -0.684], [3.869, 3.869, -0.684], [0.0, 9.673, 0.684], [0.0, 13.542, 0.684], [0.0, 1.935, 0.684], [0.0, 5.804, 0.684], [3.869, 9.673, 0.684], [3.869, 13.542, 0.684], [3.869, 1.935, 0.684], [3.869, 5.804, 0.684], [1.935, 5.804, 2.052], [1.935, 9.673, 2.052], [1.935, 13.542, 2.052], [1.935, 1.935, 2.052], [5.804, 5.804, 2.052], [5.804, 9.673, 2.052], [5.804, 13.542, 2.052], [5.804, 1.935, 2.052], [1.935, 7.738, 3.42], [1.935, 11.608, 3.42], [1.935, 0.0, 3.42], [1.935, 3.869, 3.42], [5.804, 7.738, 3.42], [5.804, 11.608, 3.42], [5.804, 0.0, 3.42], [5.804, 3.869, 3.42], [3.869, 3.869, 4.788], [3.869, 7.738, 4.788], [3.869, 11.608, 4.788], [3.869, 0.0, 4.788], [7.738, 3.869, 4.788], [7.738, 7.738, 4.788], [7.738, 11.608, 4.788], [7.738, 0.0, 4.788], [3.829, 5.799, 6.252], [3.866, 9.648, 6.139], [3.915, 13.556, 6.125], [3.839, 1.951, 6.145], [7.693, 5.807, 6.255], [7.727, 9.65, 6.133], [7.806, 13.538, 6.122], [7.753, 1.957, 6.149], [5.871, 13.552, 7.431], [5.789, 2.008, 7.454], [1.999, 13.513, 7.475], [1.921, 9.646, 7.485], [5.797, 9.522, 7.496], [1.928, 2.064, 7.553], [5.749, 5.732, 7.696], [1.883, 5.881, 7.693], [5.881, 11.56, 8.647], [2.021, 0.008, 8.774], [5.988, 0.058, 8.736], [2.107, 11.576, 8.815], [5.681, 7.697, 9.072], [1.838, 7.906, 9.069], [1.831, 3.916, 9.087], [5.722, 3.707, 9.07], [0.069, 11.635, 9.957], [4.048, 0.043, 9.987], [0.136, 0.405, 10.18], [4.151, 11.337, 10.196], [7.592, 7.95, 10.491], [3.749, 3.712, 10.503], [3.779, 8.082, 10.56], [7.661, 3.562, 10.563], [3.884, 13.486, 11.18], [7.472, 13.622, 11.18], [6.858, 10.093, 11.51], [3.01, 1.514, 11.554], [6.763, 5.556, 11.669], [2.865, 6.094, 11.693], [1.847, 14.61, 11.875], [6.298, 0.927, 12.116], [2.499, 10.794, 12.098], [0.742, 1.607, 12.621], [4.63, 10.002, 12.622], [0.609, 11.892, 12.732], [4.698, 4.979, 12.796], [0.831, 6.715, 12.807], [4.458, 15.265, 12.832], [7.2, 14.518, 13.478], [3.417, 12.687, 13.499], [1.451, 3.338, 13.579], [5.358, 8.346, 13.602], [5.332, 3.272, 13.625], [3.423, 7.577, 13.629], [1.478, 8.436, 13.615], [7.28, 4.143, 13.66], [1.483, 13.617, 13.633], [7.259, 9.219, 13.716], [5.358, 13.589, 13.71], [3.36, 2.5, 13.737], [6.078, 1.596, 14.504], [4.21, 10.991, 14.525], [2.226, 10.118, 14.499], [0.278, 0.697, 14.561], [4.174, 5.864, 14.583], [0.31, 5.849, 14.593], [0.251, 11.006, 14.581], [4.116, 0.747, 14.648], [2.178, 15.341, 14.585], [2.24, 4.931, 14.622], [6.113, 6.766, 14.642], [6.053, 11.946, 14.634], [1.04, 2.395, 15.498], [1.098, 12.714, 15.483], [4.931, 9.316, 15.508], [4.956, 4.163, 15.55], [1.099, 7.558, 15.548], [4.918, 14.513, 15.558], [3.668, 1.608, 16.466], [3.697, 6.743, 16.449], [3.658, 11.88, 16.415], [7.508, 15.286, 16.434], [7.566, 4.968, 16.456], [7.57, 10.121, 16.433], [6.384, 2.422, 17.383], [6.388, 7.554, 17.33], [6.36, 12.698, 17.312], [2.512, 4.165, 17.326], [2.519, 9.296, 17.372], [2.491, 14.464, 17.366], [4.443, 3.29, 17.412], [4.446, 8.438, 17.386], [4.409, 13.577, 17.382], [0.578, 3.268, 17.386], [0.574, 8.434, 17.403], [0.545, 13.585, 17.345], [3.262, 0.687, 18.316], [3.264, 5.859, 18.312], [3.262, 11.011, 18.289], [7.126, 0.692, 18.291], [7.134, 5.86, 18.315], [7.134, 11.014, 18.297], [1.32, 1.561, 18.332], [1.325, 6.735, 18.358], [1.316, 11.893, 18.318], [5.183, 15.284, 18.343], [5.195, 4.985, 18.36], [5.196, 10.141, 18.326], [0.158, 4.152, 19.252], [0.158, 9.32, 19.264], [0.154, 14.464, 19.238], [4.033, 2.389, 19.265], [4.026, 7.564, 19.258], [4.007, 12.706, 19.254], [6.65, 1.58, 20.162], [6.653, 6.734, 20.185], [6.648, 11.876, 20.175], [2.772, 15.285, 20.178], [2.781, 4.984, 20.183], [2.778, 10.135, 20.172], [1.609, 2.411, 21.1], [1.614, 7.558, 21.107], [1.604, 12.712, 21.079], [5.485, 4.164, 21.1], [5.477, 9.302, 21.097], [5.476, 14.457, 21.074], [7.405, 3.286, 21.118], [7.407, 8.433, 21.138], [7.402, 13.585, 21.108], [3.541, 3.28, 21.127], [3.534, 8.434, 21.129], [3.533, 13.584, 21.129], [6.232, 0.689, 22.022], [6.252, 5.86, 22.063], [6.219, 11.006, 22.039], [2.362, 0.7, 22.037], [2.382, 5.861, 22.063], [2.354, 11.008, 22.038], [4.29, 1.555, 22.044], [4.309, 6.741, 22.097], [4.278, 11.878, 22.09], [0.419, 15.297, 22.045], [0.44, 4.977, 22.096], [0.413, 10.152, 22.065], [3.141, 4.153, 22.987], [3.109, 9.315, 22.992], [3.126, 14.487, 22.989], [6.981, 2.39, 22.966], [7.009, 7.563, 23.006], [6.971, 12.705, 22.976]]}, "structure_relaxed_in_r2scan": {"lattice_angstrom": [[7.738, 0.0, 0.0], [0.0, 15.477, 0.0], [-0.344, 7.678, 38.282]], "species": ["Mo", "Mo", "Mo", "Mo", "Mo", "Mo", "Mo", "Mo", "Mo", "C", "C", "C", "C", "C", "C", "Mo", "Mo", "Mo", "Mo", "Mo", "Mo", "C", "C", "C", "C", "C", "C", "Mo", "Mo", "Mo", "Mo", "Mo", "Mo", "Mo", "Mo", "Mo", "P", "P", "P", "Mo", "P", "P", "P", "P", "P", "Al", "Al", "Al", "Al", "Al", "Al", "Al", "Al", "P", "P", "P", "P", "P", "P", "P", "P", "Al", "Al", "Al", "Al", "Al", "Al", "Al", "Al", "P", "P", "P", "P", "P", "P", "P", "P", "Al", "Al", "Al", "Al", "Al", "Al", "Al", "Al", "P", "P", "P", "P", "P", "P", "P", "P", "Al", "Al", "Al", "Al", "Al", "Al", "Al", "Al", "P", "P", "P", "P", "P", "P", "P", "P", "Al", "Al", "Al", "Al", "Al", "Al", "Al", "Al", "P", "P", "P", "P", "P", "P", "P", "P", "Al", "Al", "Al", "Al", "Al", "Al", "Al", "Al", "P", "P", "P", "P", "P", "P", "P", "P", "Al", "Al", "Al", "Al", "Al", "Al", "Al", "Al", "P", "P", "P", "P", "P", "P", "P", "P", "Al", "Al", "Al", "Al", "Al", "Al", "Al", "Al", "P", "P", "P", "P", "P", "P", "Mo", "P", "P", "Mo", "Mo", "Mo", "Mo", "Mo", "Mo", "Mo", "Mo", "C", "C", "C", "Mo", "C", "Mo", "C", "Mo", "C", "Mo", "Mo", "C", "Mo", "C", "C", "C", "C", "C", "Mo", "Mo", "Mo", "Mo", "Mo", "Mo", "Mo", "Mo", "Mo", "Mo", "Mo", "Mo", "Mo", "Mo", "Mo", "Mo", "Mo", "Mo", "Mo", "Mo", "Mo", "Mo", "C", "C", "C", "C", "C", "C", "C", "C", "C", "C", "C", "C", "Mo", "Mo", "Mo", "Mo", "Mo", "Mo", "Mo", "Mo", "Mo", "Mo", "Mo", "Mo", "Mo", "Mo", "Mo", "Mo", "Mo", "Mo", "Mo", "Mo", "Mo", "Mo", "Mo", "Mo", "C", "C", "C", "C", "C", "C", "C", "C", "C", "C", "C", "C", "Mo", "Mo", "Mo", "Mo", "Mo", "Mo", "Mo", "Mo", "Mo", "Mo", "Mo", "Mo"], "cartesian_positions_angstrom": [[5.98, 7.6, -14.383], [5.999, 12.765, -14.33], [6.043, 2.425, -14.35], [2.108, 4.225, -14.374], [2.164, 9.383, -14.352], [2.169, 14.566, -14.328], [1.015, 12.046, -13.462], [4.892, 15.255, -13.459], [0.978, 6.772, -13.456], [6.786, 11.06, -13.433], [2.884, 11.12, -13.396], [2.921, 5.936, -13.4], [2.953, 0.792, -13.428], [6.744, 5.894, -13.416], [6.757, 0.703, -13.346], [4.834, 10.16, -13.335], [4.824, 4.977, -13.508], [0.957, 1.646, -13.308], [7.505, 9.251, -12.606], [3.672, 2.545, -12.559], [7.53, 4.192, -12.507], [5.542, 8.456, -12.49], [1.756, 13.669, -12.448], [5.634, 13.641, -12.414], [1.75, 8.458, -12.488], [5.599, 3.403, -12.452], [1.739, 3.342, -12.448], [3.64, 7.57, -12.339], [3.729, 12.761, -12.331], [7.614, 14.536, -12.273], [6.336, 6.796, -11.637], [2.368, 5.068, -11.634], [6.425, 11.903, -11.63], [6.175, 1.676, -11.596], [2.6, 15.399, -11.614], [2.297, 10.218, -11.577], [4.469, 10.716, -10.808], [0.601, 1.072, -10.81], [4.172, 6.187, -10.375], [1.093, 7.688, -10.734], [3.983, 1.64, -10.351], [0.097, 10.074, -10.333], [0.182, 5.379, -10.313], [3.646, 13.768, -10.085], [7.534, 13.442, -10.069], [2.097, 9.753, -8.999], [2.258, 5.671, -8.954], [2.072, 1.754, -8.958], [5.907, 1.945, -8.917], [5.901, 9.902, -8.976], [6.011, 5.87, -8.903], [5.624, 13.684, -8.8], [1.767, 13.438, -8.792], [1.938, 7.707, -7.709], [5.855, 7.862, -7.622], [1.998, 3.762, -7.592], [5.836, 3.908, -7.576], [5.756, 11.698, -7.47], [1.928, 11.521, -7.445], [1.893, 15.421, -7.469], [5.79, 0.109, -7.444], [3.854, 11.606, -6.111], [3.837, 0.009, -6.128], [3.902, 3.847, -6.167], [3.9, 7.745, -6.229], [-0.034, 11.602, -6.133], [-0.016, 0.009, -6.114], [0.042, 3.866, -6.185], [0.024, 7.759, -6.203], [3.869, 13.542, -4.788], [3.869, 1.935, -4.788], [3.869, 5.804, -4.788], [3.869, 9.673, -4.788], [0.0, 13.542, -4.788], [0.0, 1.935, -4.788], [0.0, 5.804, -4.788], [0.0, 9.673, -4.788], [5.804, 9.673, -3.42], [5.804, 13.542, -3.42], [5.804, 1.935, -3.42], [5.804, 5.804, -3.42], [1.935, 9.673, -3.42], [1.935, 13.542, -3.42], [1.935, 1.935, -3.42], [1.935, 5.804, -3.42], [5.804, 11.608, -2.052], [5.804, 0.0, -2.052], [5.804, 3.869, -2.052], [5.804, 7.738, -2.052], [1.935, 11.608, -2.052], [1.935, 0.0, -2.052], [1.935, 3.869, -2.052], [1.935, 7.738, -2.052], [0.0, 7.738, -0.684], [0.0, 11.608, -0.684], [0.0, 0.0, -0.684], [0.0, 3.869, -0.684], [3.869, 7.738, -0.684], [3.869, 11.608, -0.684], [3.869, 0.0, -0.684], [3.869, 3.869, -0.684], [0.0, 9.673, 0.684], [0.0, 13.542, 0.684], [0.0, 1.935, 0.684], [0.0, 5.804, 0.684], [3.869, 9.673, 0.684], [3.869, 13.542, 0.684], [3.869, 1.935, 0.684], [3.869, 5.804, 0.684], [1.935, 5.804, 2.052], [1.935, 9.673, 2.052], [1.935, 13.542, 2.052], [1.935, 1.935, 2.052], [5.804, 5.804, 2.052], [5.804, 9.673, 2.052], [5.804, 13.542, 2.052], [5.804, 1.935, 2.052], [1.935, 7.738, 3.42], [1.935, 11.608, 3.42], [1.935, 0.0, 3.42], [1.935, 3.869, 3.42], [5.804, 7.738, 3.42], [5.804, 11.608, 3.42], [5.804, 0.0, 3.42], [5.804, 3.869, 3.42], [3.869, 3.869, 4.788], [3.869, 7.738, 4.788], [3.869, 11.608, 4.788], [3.869, 0.0, 4.788], [7.738, 3.869, 4.788], [7.738, 7.738, 4.788], [7.738, 11.608, 4.788], [7.738, 0.0, 4.788], [3.84, 5.799, 6.228], [3.879, 9.653, 6.132], [3.908, 13.554, 6.127], [3.826, 1.945, 6.141], [7.71, 5.805, 6.232], [7.733, 9.659, 6.117], [7.812, 13.538, 6.128], [7.774, 1.952, 6.153], [5.866, 13.543, 7.434], [5.788, 2.007, 7.431], [2.0, 13.504, 7.507], [1.924, 9.653, 7.465], [5.816, 9.531, 7.493], [1.94, 2.047, 7.592], [5.764, 5.727, 7.662], [1.901, 5.888, 7.665], [5.899, 11.558, 8.668], [2.014, -0.016, 8.842], [5.963, 0.062, 8.716], [2.125, 11.554, 8.833], [5.724, 7.692, 9.026], [1.858, 7.905, 9.007], [1.886, 3.935, 9.067], [5.747, 3.716, 9.02], [0.096, 11.58, 9.983], [4.063, 0.055, 10.027], [0.06, 0.335, 10.196], [4.156, 11.331, 10.21], [7.635, 7.877, 10.46], [3.805, 3.782, 10.504], [3.809, 8.076, 10.475], [7.698, 3.617, 10.504], [3.895, 13.486, 11.189], [7.511, 13.596, 11.187], [6.878, 10.003, 11.513], [3.023, 1.552, 11.572], [6.786, 5.521, 11.618], [2.915, 6.207, 11.635], [1.865, 14.667, 11.842], [6.328, 0.967, 12.133], [2.49, 10.714, 12.145], [0.775, 1.634, 12.636], [4.646, 9.977, 12.604], [0.604, 11.841, 12.739], [4.696, 4.976, 12.821], [0.84, 6.734, 12.834], [4.501, 15.267, 12.84], [7.263, 14.529, 13.486], [3.424, 12.666, 13.483], [1.465, 3.357, 13.648], [5.354, 8.333, 13.657], [5.349, 3.286, 13.692], [3.43, 7.523, 13.687], [1.488, 8.434, 13.686], [7.292, 4.189, 13.665], [1.497, 13.602, 13.636], [7.259, 9.239, 13.753], [5.382, 13.608, 13.739], [3.373, 2.488, 13.761], [6.089, 1.594, 14.574], [4.214, 10.996, 14.491], [2.223, 10.119, 14.587], [0.292, 0.711, 14.562], [4.179, 5.84, 14.609], [0.314, 5.868, 14.601], [0.252, 11.022, 14.601], [4.137, 0.743, 14.666], [2.187, 15.329, 14.584], [2.239, 4.952, 14.693], [6.109, 6.748, 14.708], [6.053, 11.962, 14.689], [1.045, 2.385, 15.533], [1.098, 12.736, 15.504], [4.92, 9.332, 15.52], [4.98, 4.172, 15.581], [1.119, 7.542, 15.577], [4.923, 14.509, 15.572], [3.657, 1.596, 16.491], [3.708, 6.74, 16.488], [3.666, 11.874, 16.446], [7.53, 15.32, 16.464], [7.577, 4.987, 16.487], [7.575, 10.135, 16.477], [6.37, 2.418, 17.406], [6.376, 7.577, 17.406], [6.368, 12.716, 17.361], [2.497, 4.156, 17.405], [2.501, 9.301, 17.403], [2.503, 14.47, 17.389], [4.422, 3.282, 17.439], [4.44, 8.45, 17.403], [4.417, 13.574, 17.4], [0.559, 3.271, 17.408], [0.564, 8.438, 17.433], [0.555, 13.606, 17.363], [3.254, 0.697, 18.346], [3.252, 5.862, 18.343], [3.246, 11.018, 18.313], [7.114, 0.695, 18.321], [7.119, 5.86, 18.34], [7.128, 11.021, 18.33], [1.31, 1.583, 18.355], [1.306, 6.74, 18.397], [1.303, 11.912, 18.333], [5.174, 15.282, 18.366], [5.178, 4.981, 18.393], [5.178, 10.144, 18.344], [0.115, 4.147, 19.282], [0.121, 9.324, 19.298], [0.127, 14.471, 19.258], [3.994, 2.394, 19.294], [3.99, 7.573, 19.274], [3.972, 12.717, 19.266], [6.631, 1.574, 20.19], [6.631, 6.731, 20.21], [6.623, 11.882, 20.197], [2.746, 15.302, 20.204], [2.768, 4.985, 20.21], [2.732, 10.134, 20.183], [1.566, 2.411, 21.136], [1.562, 7.545, 21.135], [1.565, 12.727, 21.1], [5.44, 4.169, 21.117], [5.431, 9.311, 21.125], [5.436, 14.48, 21.065], [7.358, 3.283, 21.151], [7.361, 8.432, 21.168], [7.355, 13.592, 21.124], [3.503, 3.282, 21.17], [3.484, 8.441, 21.133], [3.497, 13.596, 21.151], [6.184, 0.695, 22.05], [6.195, 5.869, 22.096], [6.177, 11.015, 22.067], [2.305, 0.699, 22.061], [2.326, 5.851, 22.087], [2.308, 11.011, 22.049], [4.242, 1.552, 22.07], [4.253, 6.727, 22.075], [4.239, 11.877, 22.099], [0.365, 15.308, 22.05], [0.382, 4.988, 22.09], [0.364, 10.157, 22.075], [3.075, 4.153, 23.017], [3.072, 9.323, 22.982], [3.054, 14.485, 22.996], [6.945, 2.382, 23.002], [6.94, 7.575, 23.027], [6.929, 12.721, 23.006]]}}, {"contact_face": "(001)", "contact_strains_percent": [4.0, 0.8], "area_angstrom2": 119.8, "formula": "C40Al64Mo97P72", "electron_barrier_eV": 0.87, "hole_barrier_eV": 1.39, "interface_energy_J_per_m2": 1.41, "rough_electron_barriers_at_the_semiconductors_upper_and_lower_faces_from_the_field_in_its_middle_eV": [1.18, 0.57], "k_mesh": [4, 2, 1], "largest_force_eV_per_angstrom": 0.094, "relaxation_settled": true, "thickest_mixed_layer_angstrom": 0.6, "contact_atoms": 137, "contact_atoms_over_3.6_angstrom_from_the_semiconductors": 89, "structure_from_the_learned_potential": {"lattice_angstrom": [[-7.738, 0.0, 0.0], [-3.869, -15.477, 0.0], [5.23, 7.603, 37.921]], "species": ["Mo", "Mo", "Mo", "Mo", "Mo", "Mo", "Mo", "Mo", "C", "C", "C", "C", "C", "C", "C", "C", "Mo", "Mo", "Mo", "Mo", "Mo", "Mo", "Mo", "Mo", "Mo", "Mo", "Mo", "Mo", "Mo", "Mo", "Mo", "Mo", "P", "P", "P", "P", "P", "P", "P", "P", "Al", "Al", "Al", "Al", "Al", "Al", "Al", "Al", "Al", "P", "P", "P", "P", "P", "P", "P", "P", "Al", "Al", "Al", "Al", "Al", "Al", "Al", "Al", "P", "P", "P", "P", "P", "P", "P", "P", "Al", "Al", "Al", "Al", "Al", "Al", "Al", "Al", "P", "P", "P", "P", "P", "P", "P", "P", "Al", "Al", "Al", "Al", "Al", "Al", "Al", "Al", "P", "P", "P", "P", "P", "P", "P", "P", "Al", "Al", "Al", "Al", "Al", "Al", "Al", "Al", "P", "P", "P", "P", "P", "P", "P", "P", "Al", "Al", "Al", "Al", "Al", "Al", "Al", "Al", "P", "P", "P", "P", "P", "P", "P", "P", "Al", "Al", "Al", "Al", "Al", "Al", "Al", "Al", "P", "P", "P", "P", "P", "P", "P", "P", "Al", "Al", "Al", "Al", "Al", "Al", "Al", "Mo", "P", "P", "P", "P", "P", "P", "P", "P", "Mo", "Mo", "Mo", "Mo", "Mo", "Mo", "Mo", "Mo", "Mo", "Mo", "Mo", "Mo", "Mo", "Mo", "Mo", "Mo", "C", "C", "C", "C", "C", "C", "C", "C", "Mo", "Mo", "Mo", "Mo", "Mo", "Mo", "Mo", "Mo", "Mo", "Mo", "Mo", "Mo", "Mo", "Mo", "Mo", "Mo", "C", "C", "C", "C", "C", "C", "C", "C", "Mo", "Mo", "Mo", "Mo", "Mo", "Mo", "Mo", "Mo", "Mo", "Mo", "Mo", "Mo", "Mo", "Mo", "Mo", "Mo", "C", "C", "C", "C", "C", "C", "C", "C", "Mo", "Mo", "Mo", "Mo", "Mo", "Mo", "Mo", "Mo", "Mo", "Mo", "Mo", "Mo", "Mo", "Mo", "Mo", "Mo", "C", "C", "C", "C", "C", "C", "C", "C", "Mo", "Mo", "Mo", "Mo", "Mo", "Mo", "Mo", "Mo"], "cartesian_positions_angstrom": [[-10.932, -14.295, -14.203], [-6.2, -10.467, -14.179], [-1.733, -0.846, -14.168], [-8.562, -12.444, -14.157], [-9.044, -6.599, -14.1], [-4.122, -2.73, -14.126], [-6.628, -4.754, -14.089], [-3.756, -8.579, -14.09], [-5.176, -14.369, -13.332], [-6.076, -2.796, -13.297], [-3.293, -6.63, -13.281], [-8.174, -10.514, -13.27], [-4.309, -10.512, -13.226], [-9.042, -14.37, -13.238], [-2.228, -2.78, -13.219], [-7.171, -6.652, -13.187], [-5.628, -0.858, -12.483], [-8.018, -2.802, -12.458], [-4.782, -12.467, -12.466], [-2.763, -4.738, -12.445], [-7.099, -14.49, -12.456], [-10.118, -10.589, -12.421], [-5.246, -6.756, -12.402], [-7.717, -8.578, -12.403], [-4.173, -15.333, -11.824], [-7.264, -11.544, -11.756], [-5.244, -3.806, -11.692], [-5.105, -9.405, -11.688], [-9.729, -13.238, -11.673], [-2.604, -7.614, -11.632], [-2.797, -1.592, -11.637], [-7.886, -5.633, -11.456], [-4.008, -5.761, -10.458], [-4.758, -1.82, -10.34], [-7.243, -3.684, -10.332], [-4.078, -13.476, -10.309], [-7.7, -13.478, -10.307], [-3.175, -9.589, -10.279], [-0.706, -1.599, -10.308], [-7.29, -9.771, -10.178], [-8.174, -7.575, -9.88], [-1.902, -5.459, -9.444], [-6.052, -5.776, -9.213], [-9.747, -13.588, -8.947], [-5.297, -9.633, -8.87], [-2.562, -1.861, -8.87], [-5.881, -13.488, -8.796], [-9.31, -9.807, -8.644], [-6.346, -2.027, -8.681], [-9.409, -7.633, -7.641], [-5.631, -7.658, -7.634], [-2.094, -3.85, -7.651], [-2.128, 0.023, -7.499], [-9.878, -15.468, -7.515], [-5.684, -11.542, -7.503], [-5.913, -4.005, -7.483], [-9.562, -11.754, -7.446], [-7.904, -15.469, -6.131], [-7.628, -11.608, -6.113], [-7.564, -7.726, -6.167], [-4.026, -15.472, -6.124], [-3.792, -11.618, -6.11], [-3.731, -7.701, -6.219], [-3.957, -3.896, -6.162], [-7.858, -3.88, -6.177], [-7.738, -13.542, -4.788], [-7.738, -9.673, -4.788], [-7.738, -5.804, -4.788], [-3.869, -13.542, -4.788], [-3.869, -9.673, -4.788], [-3.869, -5.804, -4.788], [-3.869, -1.935, -4.788], [-7.738, -1.935, -4.788], [-1.935, -1.935, -3.42], [-5.804, -13.542, -3.42], [-5.804, -9.673, -3.42], [-5.804, -1.935, -3.42], [-9.673, -13.542, -3.42], [-9.673, -9.673, -3.42], [-1.935, -5.804, -3.42], [-5.804, -5.804, -3.42], [-1.935, 0.0, -2.052], [-5.804, -11.608, -2.052], [-5.804, -7.738, -2.052], [-5.804, 0.0, -2.052], [-9.673, -11.608, -2.052], [-1.935, -7.738, -2.052], [-1.935, -3.869, -2.052], [-5.804, -3.869, -2.052], [-7.738, -3.869, -0.684], [-3.869, -15.477, -0.684], [-3.869, -11.608, -0.684], [-3.869, -3.869, -0.684], [-7.738, -15.477, -0.684], [-7.738, -11.608, -0.684], [-7.738, -7.738, -0.684], [-3.869, -7.738, -0.684], [-7.738, -1.935, 0.684], [-3.869, -13.542, 0.684], [-3.869, -9.673, 0.684], [-3.869, -1.935, 0.684], [-7.738, -13.542, 0.684], [-7.738, -9.673, 0.684], [-7.738, -5.804, 0.684], [-3.869, -5.804, 0.684], [-5.804, -5.804, 2.052], [-5.804, -1.935, 2.052], [-9.673, -13.542, 2.052], [-1.935, -5.804, 2.052], [-1.935, -1.935, 2.052], [-5.804, -13.542, 2.052], [-5.804, -9.673, 2.052], [-9.673, -9.673, 2.052], [-5.804, -3.869, 3.42], [-9.673, -15.477, 3.42], [-9.673, -11.608, 3.42], [-1.935, -3.869, 3.42], [-5.804, -15.477, 3.42], [-5.804, -11.608, 3.42], [-5.804, -7.738, 3.42], [-1.935, -7.738, 3.42], [-3.869, -7.738, 4.788], [-3.869, -3.869, 4.788], [-7.738, -15.477, 4.788], [-7.738, -7.738, 4.788], [-7.738, -3.869, 4.788], [-3.869, -15.477, 4.788], [-3.869, -11.608, 4.788], [-7.738, -11.608, 4.788], [-3.836, -5.809, 6.191], [-3.867, -1.939, 6.159], [-7.795, -13.549, 6.13], [-7.683, -5.797, 6.172], [-7.729, -1.936, 6.171], [-3.904, -13.555, 6.152], [-3.896, -9.652, 6.173], [-7.721, -9.67, 6.134], [-9.656, -9.652, 7.468], [-9.714, -13.627, 7.516], [-5.87, -13.554, 7.473], [-1.935, -1.976, 7.54], [-5.788, -1.958, 7.555], [-1.87, -5.788, 7.556], [-5.837, -9.564, 7.568], [-5.763, -5.809, 7.606], [-9.681, -11.633, 8.772], [-2.151, 0.006, 8.834], [-9.526, -7.77, 8.867], [-5.822, -11.589, 8.804], [-5.606, -3.858, 8.96], [-1.769, -3.873, 8.981], [-5.907, -0.032, 8.977], [-5.943, -7.702, 9.08], [-3.773, -7.755, 10.1], [-7.764, -11.675, 10.104], [-3.858, -11.679, 10.115], [-0.25, -0.067, 10.198], [-7.5, -3.62, 10.46], [-3.946, -0.187, 10.464], [-3.654, -3.743, 10.521], [-7.991, -7.47, 10.868], [-2.626, -5.942, 11.378], [-8.382, -13.528, 11.477], [-3.678, -9.783, 11.492], [-7.515, -9.68, 11.492], [-1.376, -1.9, 11.472], [-6.47, -5.797, 11.52], [-4.498, -13.484, 11.53], [-5.758, -1.925, 11.558], [-3.524, -1.887, 12.606], [-10.264, -13.308, 12.913], [-2.979, -7.808, 12.829], [-8.45, -5.677, 12.928], [-5.544, -9.469, 12.918], [-5.896, -3.91, 12.885], [-7.777, -11.614, 12.904], [-0.922, -0.001, 12.907], [-7.701, -14.64, 13.54], [-2.894, -10.735, 13.638], [-3.399, -4.848, 13.532], [-8.303, -8.69, 13.611], [-5.817, -6.897, 13.603], [-0.921, -2.935, 13.599], [-5.371, -12.588, 13.662], [-6.298, -0.98, 13.686], [-2.866, -2.907, 14.345], [-9.594, -14.5, 14.439], [-3.86, -6.778, 14.394], [-4.831, -10.643, 14.451], [-8.696, -10.619, 14.463], [-7.726, -6.777, 14.475], [-5.785, -14.515, 14.441], [-6.717, -2.906, 14.482], [-2.352, -0.992, 15.261], [-9.079, -12.576, 15.354], [-4.737, -2.847, 15.307], [-7.163, -4.832, 15.32], [-4.276, -8.708, 15.339], [-1.925, -6.742, 15.342], [-3.799, -14.469, 15.346], [-6.743, -10.609, 15.365], [-6.986, -7.757, 16.139], [-2.147, -3.912, 16.076], [-8.89, -15.485, 16.143], [-4.074, -11.617, 16.138], [-4.556, -5.791, 16.11], [-7.472, -1.926, 16.155], [-6.482, -13.539, 16.145], [-9.42, -9.667, 16.17], [-5.04, -7.722, 16.998], [-7.952, -3.868, 16.993], [-6.945, -15.485, 16.989], [-9.869, -11.609, 17.02], [-4.054, -3.878, 16.988], [-10.825, -15.481, 17.018], [-5.989, -11.618, 17.031], [-8.903, -7.746, 17.02], [-8.439, -5.792, 17.848], [-3.591, -1.935, 17.828], [-10.369, -13.536, 17.868], [-5.526, -9.664, 17.863], [-6.006, -3.86, 17.854], [-5.04, -15.483, 17.868], [-7.934, -11.624, 17.885], [-3.111, -7.739, 17.864], [-5.76, -6.763, 18.69], [-0.928, -2.9, 18.69], [-7.69, -14.524, 18.698], [-2.846, -10.645, 18.713], [-3.34, -4.837, 18.696], [-6.236, -0.97, 18.713], [-5.27, -12.588, 18.726], [-8.168, -8.718, 18.716], [-7.705, -6.773, 19.537], [-2.879, -2.898, 19.534], [-9.641, -14.514, 19.555], [-4.796, -10.65, 19.552], [-3.837, -6.764, 19.552], [-6.746, -2.9, 19.552], [-5.774, -14.516, 19.566], [-8.658, -10.647, 19.57], [-7.212, -4.838, 20.38], [-2.382, -0.971, 20.4], [-9.131, -12.589, 20.404], [-4.295, -8.713, 20.378], [-4.798, -2.891, 20.396], [-3.828, -14.51, 20.42], [-6.711, -10.645, 20.423], [-1.885, -6.764, 20.394], [-6.956, -7.75, 21.219], [-2.151, -3.874, 21.224], [-8.926, -15.475, 21.255], [-4.056, -11.616, 21.248], [-4.574, -5.782, 21.235], [-7.483, -1.919, 21.246], [-6.491, -13.548, 21.274], [-9.39, -9.666, 21.254], [-5.002, -7.752, 22.073], [-7.937, -3.867, 22.074], [-6.978, -15.477, 22.109], [-9.836, -11.614, 22.1], [-4.087, -3.852, 22.091], [-10.856, -15.476, 22.123], [-5.966, -11.623, 22.118], [-8.893, -7.735, 22.08], [-8.42, -5.796, 22.917], [-3.615, -1.92, 22.962], [-10.374, -13.524, 22.972], [-5.481, -9.677, 22.957], [-6.026, -3.858, 22.983], [-5.068, -15.493, 22.996], [-7.904, -11.622, 22.974], [-3.087, -7.754, 22.97]]}, "structure_relaxed_in_r2scan": {"lattice_angstrom": [[-7.738, 0.0, 0.0], [-3.869, -15.477, 0.0], [5.203, 7.557, 37.996]], "species": ["Mo", "Mo", "Mo", "Mo", "Mo", "Mo", "Mo", "Mo", "C", "C", "C", "C", "C", "C", "C", "C", "Mo", "Mo", "Mo", "Mo", "Mo", "Mo", "Mo", "Mo", "Mo", "Mo", "Mo", "Mo", "Mo", "Mo", "Mo", "Mo", "P", "P", "P", "P", "P", "P", "P", "P", "Al", "Al", "Al", "Al", "Al", "Al", "Al", "Al", "Al", "P", "P", "P", "P", "P", "P", "P", "P", "Al", "Al", "Al", "Al", "Al", "Al", "Al", "Al", "P", "P", "P", "P", "P", "P", "P", "P", "Al", "Al", "Al", "Al", "Al", "Al", "Al", "Al", "P", "P", "P", "P", "P", "P", "P", "P", "Al", "Al", "Al", "Al", "Al", "Al", "Al", "Al", "P", "P", "P", "P", "P", "P", "P", "P", "Al", "Al", "Al", "Al", "Al", "Al", "Al", "Al", "P", "P", "P", "P", "P", "P", "P", "P", "Al", "Al", "Al", "Al", "Al", "Al", "Al", "Al", "P", "P", "P", "P", "P", "P", "P", "P", "Al", "Al", "Al", "Al", "Al", "Al", "Al", "Al", "P", "P", "P", "P", "P", "P", "P", "P", "Al", "Al", "Al", "Al", "Al", "Al", "Al", "Mo", "P", "P", "P", "P", "P", "P", "P", "P", "Mo", "Mo", "Mo", "Mo", "Mo", "Mo", "Mo", "Mo", "Mo", "Mo", "Mo", "Mo", "Mo", "Mo", "Mo", "Mo", "C", "C", "C", "C", "C", "C", "C", "C", "Mo", "Mo", "Mo", "Mo", "Mo", "Mo", "Mo", "Mo", "Mo", "Mo", "Mo", "Mo", "Mo", "Mo", "Mo", "Mo", "C", "C", "C", "C", "C", "C", "C", "C", "Mo", "Mo", "Mo", "Mo", "Mo", "Mo", "Mo", "Mo", "Mo", "Mo", "Mo", "Mo", "Mo", "Mo", "Mo", "Mo", "C", "C", "C", "C", "C", "C", "C", "C", "Mo", "Mo", "Mo", "Mo", "Mo", "Mo", "Mo", "Mo", "Mo", "Mo", "Mo", "Mo", "Mo", "Mo", "Mo", "Mo", "C", "C", "C", "C", "C", "C", "C", "C", "Mo", "Mo", "Mo", "Mo", "Mo", "Mo", "Mo", "Mo"], "cartesian_positions_angstrom": [[-10.931, -14.26, -14.243], [-6.175, -10.446, -14.219], [-1.699, -0.79, -14.219], [-8.515, -12.401, -14.197], [-9.024, -6.566, -14.14], [-4.13, -2.668, -14.177], [-6.625, -4.7, -14.139], [-3.7, -8.54, -14.16], [-5.172, -14.326, -13.342], [-6.092, -2.745, -13.302], [-3.241, -6.553, -13.327], [-8.13, -10.468, -13.281], [-4.277, -10.453, -13.263], [-9.06, -14.302, -13.261], [-2.23, -2.703, -13.244], [-7.146, -6.636, -13.212], [-5.624, -0.823, -12.465], [-8.024, -2.785, -12.423], [-4.761, -12.409, -12.484], [-2.826, -4.666, -12.431], [-7.103, -14.438, -12.476], [-10.085, -10.548, -12.44], [-5.186, -6.674, -12.469], [-7.675, -8.54, -12.395], [-4.161, -15.308, -11.854], [-7.198, -11.501, -11.781], [-5.263, -3.746, -11.728], [-5.068, -9.338, -11.737], [-9.742, -13.156, -11.71], [-2.564, -7.559, -11.697], [-2.787, -1.531, -11.659], [-7.834, -5.611, -11.514], [-4.044, -5.834, -10.463], [-4.74, -1.783, -10.324], [-7.234, -3.68, -10.286], [-4.077, -13.456, -10.318], [-7.726, -13.443, -10.341], [-3.166, -9.55, -10.302], [-0.708, -1.516, -10.297], [-7.302, -9.677, -10.213], [-8.405, -7.428, -9.788], [-1.951, -4.965, -9.812], [-6.071, -5.805, -9.204], [-9.772, -13.608, -8.954], [-5.308, -9.626, -8.897], [-2.565, -1.795, -8.864], [-5.894, -13.458, -8.825], [-9.302, -9.853, -8.655], [-6.343, -2.046, -8.689], [-9.402, -7.769, -7.564], [-5.628, -7.663, -7.624], [-2.103, -3.823, -7.69], [-2.13, 0.071, -7.495], [-9.884, -15.486, -7.518], [-5.7, -11.525, -7.515], [-5.926, -4.018, -7.497], [-9.573, -11.788, -7.451], [-7.91, -15.466, -6.134], [-7.636, -11.608, -6.118], [-7.548, -7.751, -6.156], [-4.031, -15.467, -6.126], [-3.805, -11.616, -6.121], [-3.719, -7.702, -6.222], [-3.965, -3.901, -6.182], [-7.865, -3.883, -6.193], [-7.738, -13.542, -4.788], [-7.738, -9.673, -4.788], [-7.738, -5.804, -4.788], [-3.869, -13.542, -4.788], [-3.869, -9.673, -4.788], [-3.869, -5.804, -4.788], [-3.869, -1.935, -4.788], [-7.738, -1.935, -4.788], [-1.935, -1.935, -3.42], [-5.804, -13.542, -3.42], [-5.804, -9.673, -3.42], [-5.804, -1.935, -3.42], [-9.673, -13.542, -3.42], [-9.673, -9.673, -3.42], [-1.935, -5.804, -3.42], [-5.804, -5.804, -3.42], [-1.935, 0.0, -2.052], [-5.804, -11.608, -2.052], [-5.804, -7.738, -2.052], [-5.804, 0.0, -2.052], [-9.673, -11.608, -2.052], [-1.935, -7.738, -2.052], [-1.935, -3.869, -2.052], [-5.804, -3.869, -2.052], [-7.738, -3.869, -0.684], [-3.869, -15.477, -0.684], [-3.869, -11.608, -0.684], [-3.869, -3.869, -0.684], [-7.738, -15.477, -0.684], [-7.738, -11.608, -0.684], [-7.738, -7.738, -0.684], [-3.869, -7.738, -0.684], [-7.738, -1.935, 0.684], [-3.869, -13.542, 0.684], [-3.869, -9.673, 0.684], [-3.869, -1.935, 0.684], [-7.738, -13.542, 0.684], [-7.738, -9.673, 0.684], [-7.738, -5.804, 0.684], [-3.869, -5.804, 0.684], [-5.804, -5.804, 2.052], [-5.804, -1.935, 2.052], [-9.673, -13.542, 2.052], [-1.935, -5.804, 2.052], [-1.935, -1.935, 2.052], [-5.804, -13.542, 2.052], [-5.804, -9.673, 2.052], [-9.673, -9.673, 2.052], [-5.804, -3.869, 3.42], [-9.673, -15.477, 3.42], [-9.673, -11.608, 3.42], [-1.935, -3.869, 3.42], [-5.804, -15.477, 3.42], [-5.804, -11.608, 3.42], [-5.804, -7.738, 3.42], [-1.935, -7.738, 3.42], [-3.869, -7.738, 4.788], [-3.869, -3.869, 4.788], [-7.738, -15.477, 4.788], [-7.738, -7.738, 4.788], [-7.738, -3.869, 4.788], [-3.869, -15.477, 4.788], [-3.869, -11.608, 4.788], [-7.738, -11.608, 4.788], [-3.834, -5.811, 6.185], [-3.854, -1.938, 6.151], [-7.771, -13.552, 6.127], [-7.685, -5.797, 6.168], [-7.718, -1.933, 6.165], [-3.889, -13.556, 6.146], [-3.902, -9.651, 6.171], [-7.728, -9.669, 6.131], [-9.662, -9.639, 7.473], [-9.692, -13.623, 7.503], [-5.846, -13.569, 7.479], [-1.923, -1.964, 7.535], [-5.773, -1.964, 7.546], [-1.87, -5.786, 7.556], [-5.845, -9.56, 7.567], [-5.761, -5.816, 7.597], [-9.708, -11.631, 8.761], [-2.056, 0.0, 8.864], [-9.525, -7.757, 8.881], [-5.841, -11.593, 8.783], [-5.639, -3.866, 8.95], [-1.774, -3.86, 8.964], [-5.84, -0.032, 8.964], [-5.936, -7.696, 9.075], [-3.787, -7.754, 10.118], [-7.786, -11.683, 10.081], [-3.889, -11.687, 10.1], [-0.122, -0.155, 10.24], [-7.544, -3.67, 10.457], [-3.882, -0.157, 10.462], [-3.678, -3.765, 10.481], [-7.964, -7.491, 10.876], [-2.719, -5.912, 11.391], [-8.452, -13.517, 11.457], [-3.758, -9.794, 11.472], [-7.5, -9.719, 11.498], [-1.415, -1.927, 11.456], [-6.449, -5.802, 11.498], [-4.536, -13.505, 11.498], [-5.821, -1.951, 11.517], [-3.545, -1.865, 12.606], [-10.315, -13.274, 12.943], [-2.975, -7.824, 12.833], [-8.462, -5.698, 12.876], [-5.581, -9.432, 12.967], [-5.904, -3.904, 12.899], [-7.771, -11.647, 12.919], [-0.948, -0.004, 12.898], [-7.724, -14.632, 13.529], [-2.904, -10.736, 13.611], [-3.413, -4.881, 13.544], [-8.289, -8.72, 13.61], [-5.821, -6.87, 13.592], [-0.962, -2.963, 13.562], [-5.369, -12.602, 13.622], [-6.358, -0.981, 13.641], [-2.888, -2.908, 14.331], [-9.623, -14.511, 14.42], [-3.846, -6.802, 14.404], [-4.83, -10.65, 14.454], [-8.689, -10.648, 14.46], [-7.726, -6.771, 14.457], [-5.8, -14.511, 14.435], [-6.741, -2.907, 14.462], [-2.361, -0.985, 15.283], [-9.083, -12.592, 15.374], [-4.75, -2.835, 15.317], [-7.159, -4.83, 15.34], [-4.256, -8.712, 15.376], [-1.901, -6.737, 15.346], [-3.822, -14.459, 15.354], [-6.735, -10.611, 15.377], [-6.985, -7.744, 16.137], [-2.143, -3.878, 16.091], [-8.894, -15.46, 16.131], [-4.07, -11.594, 16.152], [-4.557, -5.809, 16.117], [-7.472, -1.936, 16.142], [-6.51, -13.558, 16.143], [-9.417, -9.666, 16.167], [-5.04, -7.717, 17.008], [-7.946, -3.858, 16.993], [-6.954, -15.479, 16.994], [-9.864, -11.603, 17.024], [-4.047, -3.875, 16.978], [-10.824, -15.476, 17.01], [-5.986, -11.625, 17.032], [-8.893, -7.742, 17.014], [-8.452, -5.794, 17.879], [-3.59, -1.945, 17.857], [-10.375, -13.546, 17.887], [-5.538, -9.668, 17.894], [-6.001, -3.867, 17.869], [-5.038, -15.501, 17.888], [-7.934, -11.624, 17.915], [-3.102, -7.726, 17.884], [-5.771, -6.774, 18.708], [-0.937, -2.911, 18.699], [-7.698, -14.52, 18.706], [-2.861, -10.638, 18.72], [-3.332, -4.834, 18.702], [-6.237, -0.969, 18.721], [-5.271, -12.584, 18.74], [-8.171, -8.712, 18.727], [-7.712, -6.775, 19.567], [-2.881, -2.9, 19.559], [-9.646, -14.517, 19.578], [-4.804, -10.654, 19.584], [-3.846, -6.764, 19.577], [-6.749, -2.908, 19.562], [-5.779, -14.524, 19.582], [-8.674, -10.646, 19.594], [-7.199, -4.835, 20.417], [-2.363, -0.972, 20.441], [-9.132, -12.579, 20.442], [-4.298, -8.704, 20.407], [-4.806, -2.894, 20.432], [-3.836, -14.519, 20.445], [-6.728, -10.648, 20.459], [-1.897, -6.774, 20.426], [-6.962, -7.762, 21.238], [-2.148, -3.872, 21.251], [-8.918, -15.491, 21.266], [-4.069, -11.634, 21.276], [-4.578, -5.798, 21.266], [-7.474, -1.925, 21.259], [-6.506, -13.553, 21.289], [-9.394, -9.668, 21.28], [-5.005, -7.765, 22.133], [-7.928, -3.871, 22.119], [-6.975, -15.477, 22.152], [-9.855, -11.61, 22.153], [-4.076, -3.859, 22.134], [-10.848, -15.474, 22.153], [-5.991, -11.616, 22.16], [-8.907, -7.718, 22.13], [-8.443, -5.794, 22.977], [-3.613, -1.931, 23.01], [-10.406, -13.539, 22.997], [-5.524, -9.691, 23.026], [-6.011, -3.829, 23.007], [-5.06, -15.491, 23.035], [-7.925, -11.608, 23.031], [-3.099, -7.752, 23.038]]}}], "notes_on_the_results": {"notes": ["in cells 1 and 2 the two interfaces together are rich in the semiconductor's anions, as the search could choose among a face's endings and add atoms; a real contact with fewer to draw on could have another barrier", "the search could add or remove atoms at the chemical potentials given, as if from a reservoir, and the interface energy includes what that gained; had the two crystals been their only source, with pure elements left over, the same cells would give 1.98 J/m², or less if those elements reacted in turn"]}, "run_times": ["structure search with the learned potential PET-MAD, 6 runs (181 to 316 atoms): 969 to 1,614 s each on 16 vCPUs (AMD EPYC, Intel Xeon).", "r²SCAN relaxation in our DFT code, 2 runs (273 to 282 atoms): 235 to 309 s each on 60 vCPUs (AMD EPYC, Intel Xeon).", "r²SCAN single point in our DFT code (282 atoms): 391 s on 60 vCPUs (AMD EPYC).", "r²SCAN single point in our DFT code (273 atoms): 152 s on 60 vCPUs (AMD EPYC)."]}